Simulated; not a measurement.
{"series": "Loss of hfac from M(NMe2)3(hfac) as a radical, in the gas", "what_changes": "the central atom, M", "about": "These values are gathered from the members' own records, and the series may have further members that aren't given here. A pair of members is compared in the methods that have both. The methods disagree on it if two put it in opposite orders, each by more than any stated margin, and it's otherwise too close to tell if one is within that margin. Signs are counted likewise. A percentage is null where the mean size is within the margin. Agreement between methods doesn't show that they're right.", "quantities": [{"quantity": "the reaction's enthalpy at 298 K, in kJ/mol", "methods_and_checks": [{"for": ["Ti(NMe2)3(hfac)", "Zr(NMe2)3(hfac)", "Hf(NMe2)3(hfac)"], "about": "Single points, in Gaussian bases, on PBE0-D3(BJ) structures, with shared vibrational and spin–orbit terms. CCSD(T) is in a triple-zeta basis, with MP2's correction to quadruple zeta. A member may never have been made. The check that follows covers only the members that are marked as within it. On 30 measured transition metals' bond enthalpies (nearly all to F, Cl or methyl, and none of them to Zr or Hf), ωB97M-V is off by a mean of 18 kJ/mol (4.8%), and passes the marks that were set beforehand."}, {"for": ["Si(NMe2)3(hfac)"], "about": "Single points, in Gaussian bases, on PBE0-D3(BJ) structures, with shared vibrational and spin–orbit terms. CCSD(T) is in a triple-zeta basis, with MP2's correction to quadruple zeta. A member may never have been made. The check that follows covers only the members that are marked as within it. On 36 measured main-group bond enthalpies (nearly all to H, halogens or alkyls, and none of them to Ga or In), ωB97M-V is off by a mean of 10 kJ/mol (3.1%), and passes the marks that were set beforehand."}], "members": [{"member": "Ti(NMe2)3(hfac)", "ωB97M-V": 449.5, "PBE0-D3(BJ)": 452.2, "r²SCAN-D4": 476.3, "ωB97M(2)": 483.1}, {"member": "Zr(NMe2)3(hfac)", "ωB97M-V": 535.6, "PBE0-D3(BJ)": 518.4, "r²SCAN-D4": 520.4, "ωB97M(2)": 537.6}, {"member": "Hf(NMe2)3(hfac)", "ωB97M-V": 559.1, "PBE0-D3(BJ)": 536.7, "r²SCAN-D4": 539.6, "ωB97M(2)": 561.2}, {"member": "Si(NMe2)3(hfac)", "ωB97M-V": 477.9, "PBE0-D3(BJ)": 444.3, "r²SCAN-D4": 437.0, "ωB97M(2)": 472.3}], "agreement": {"margin": 4.0, "all methods": {"on_each_member's_sign": {"agree": 4, "disagree": 0}, "on_each_pair's_order": {"agree": 5, "disagree": 1}}, "PBE0-D3(BJ) against ωB97M-V": {"on_each_member's_sign": {"agree": 4, "disagree": 0}, "on_each_pair's_order": {"agree": 5, "disagree": 1}, "mean_difference": -17.6, "mean_absolute_difference_as_percent_of_the_mean_size": 3.8, "mean_absolute_difference_in_changes_between_members_as_percent_of_their_mean_size": 29.5}, "r²SCAN-D4 against ωB97M-V": {"on_each_member's_sign": {"agree": 4, "disagree": 0}, "on_each_pair's_order": {"agree": 5, "disagree": 1}, "mean_difference": -12.2, "mean_absolute_difference_as_percent_of_the_mean_size": 5.1, "mean_absolute_difference_in_changes_between_members_as_percent_of_their_mean_size": 53.7}, "ωB97M(2) against ωB97M-V": {"on_each_member's_sign": {"agree": 4, "disagree": 0}, "on_each_pair's_order": {"agree": 5, "disagree": 1}, "mean_difference": 8.03, "mean_absolute_difference_as_percent_of_the_mean_size": 2.1, "mean_absolute_difference_in_changes_between_members_as_percent_of_their_mean_size": 30.5}}}]}